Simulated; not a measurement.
{"formula": "CaAc2HfO6", "space_group": "P2_1/c", "property": "Bader charges", "method": {"name": "r²SCAN, with Bader's analysis of the density", "program": "our DFT code", "known_error": "In our tests on over 100 crystals, our DFT code's and VASP's mean charges of an element differed by 0.01 e in the median, and by about 0.3 e at most, in perchlorates, where our DFT code's match a calculation with all the electrons."}, "notes": ["A Bader charge is not an oxidation state: in a salt it's usually smaller, and in an alloy it also counts how the atoms share the space.", "Our own script averages the atoms' charges, and gives any maximum of the density on a bond between two like atoms of a non-metal or metalloid to those atoms.", "The values leave out spin–orbit coupling.", "The remaining notes are on the crystal's structure and ground state.", "The gap in r²SCAN is typically 20 to 30% too narrow, by our tests."], "structure": {"cell": {"a": 5.919, "b": 6.07, "c": 10.313, "beta": 125.04}, "sites": [["Ca", "2a", 0, 0, 0], ["Ac", "4e", 0.2368, 0.0462, 0.7485], ["Hf", "2d", 0.5, 0, 0.5], ["O", "4e", 0.1648, 0.1898, 0.4489], ["O", "4e", 0.2536, 0.7171, 0.4411], ["O", "4e", 0.3674, 0.0403, 0.2645]], "relaxed_in": "r²SCAN", "starting_structure": "a calculated one from the Alexandria database"}, "values": {"mean_charges_e": {"Ca": 1.55, "Ac": 2.26, "Hf": 2.65, "O": -1.45}, "mean_basin_volumes_Å3": {"Ca": 11.1, "Ac": 21.6, "Hf": 9.8, "O": 14.6}}, "ground_state": {"method": "r²SCAN", "program": "our DFT code", "energy_above_hull_meV_per_atom": 0, "magnetic_order": "none"}, "run_times": {"this_property": ["Our DFT code, r²SCAN single point with Bader charges (20 atoms, 140 k-points): 28 s on 16 vCPUs (Intel Xeon)."]}}